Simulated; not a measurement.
{"formula": "Ce3PdIn11", "space_group": "P4/mmm", "property": "altermagnetism and spin splitting", "method": {"name": "r²SCAN", "program": "dft", "known_error": "Its classing of a given order agreed with a second analysis for all 137 antiferromagnets in our tests, so it is as sure as the calculated order and structure."}, "notes": ["These values belong to the calculated collinear order, which may well not be the real one, and another order would have others.", "The remaining notes are on the crystal's structure and ground state.", "r²SCAN leaves the 4f electron of trivalent Ce at the Fermi level, which can make an insulator a metal. A partly filled 4f shell has several states in r²SCAN, and a calculation can end in one that is up to 0.1 eV per atom above the lowest.", "r²SCAN can give a metal moments that are too large, or that the real one lacks, and can choose the wrong order."], "caution": "The crystal's structure or ground state is in some doubt; see the notes after the results.", "structure": {"cell": {"a": 4.727, "c": 16.884}, "sites": [["Ce", "1a", 0, 0, 0], ["Ce", "2g", 0, 0, 0.2765], ["Pd", "1b", 0, 0, 0.5], ["In", "1c", 0.5, 0.5, 0], ["In", "2h", 0.5, 0.5, 0.2788], ["In", "4i", 0, 0.5, 0.1379], ["In", "4i", 0, 0.5, 0.4111]], "relaxed_in": "r²SCAN", "starting_structure": "a calculated one from the Open Quantum Materials Database"}, "values": {"is_altermagnet": false, "largest_spin_moment_within_a_sphere_μB": 0.98}, "ground_state": {"method": "r²SCAN", "program": "dft", "energy_above_hull_meV_per_atom": 3, "magnetic_order": "antiferromagnetic", "kind_of_order_is_decided_in_this_method": false}, "notes_on_the_results": {"notes": ["In the calculated order, spins are opposed in all of the Ce1–Ce2 pairs at 4.67 Å and in all of the Ce1–Ce1 pairs at 4.73 Å. An element's sites are numbered as they come in the structure. The real crystal's pattern can be another.", "It isn't an altermagnet, since a translation takes one spin's atoms to the other's, which makes the two spins' bands the same at every k-point. None of the orders that were searched is one.", "The remaining notes are on the crystal's structure and ground state.", "The magnetic order is undecided, since the lowest states are too close to rank with confidence."]}}